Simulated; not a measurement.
{"material": "Pm-3m TmAu(110) on P-62m Pd₂Si(10-10)", "family": "joints between two conductors", "design": {"substrate": "Pd2Si", "film": "TmAu", "fit": 1}, "method": "One abrupt interface between two stoichiometric slabs in vacuum, at 0 K, with the film strained to the substrate. Indices are on the axes of each space group's standard setting. Each crystal was relaxed beforehand in r²SCAN+rVV10 in VASP. The learned potential PET-MAD ranked its faces and endings, and with D3 chose the arrangement, and but for magnetic metals and some other magnets set the film's thinning and inner displacements and each slab's far face, which DFT holds as they are. r²SCAN+rVV10 in our DFT code (PAW, 480 eV, dipole correction) relaxed up to 6 Å on each side of the interface, and the same atoms of each slab alone, for up to three pairs of endings. The values are those of the pair whose joined cell has the lowest energy in that DFT, once their unlike far faces are allowed for. The joined cells have the same atoms, and what one far face costs more than another is taken from single points of the same method, on slabs as wide as one repeat of the ending, which have those far faces, as the potential relaxed them, under the same top.", "check_against_measurements": {"summary": "The works were compared with published values for 30 pairs. The 6 pairs of solid elements, whose values rest on estimated surface energies, were 0.27 J/m² off (root mean square), but the 24 of a metal on a carbide, nitride or boride, mostly measured as liquid drops and then raised by 28% (the median by which the solid metals' calculated surface energies exceed their liquids' measured surface tensions), were 1.3 J/m² too high on average, and their differences hardly beat predicting none (1.15 against 1.26 J/m²). The work functions of 41 faces, nearly all of elements, were 0.31 eV off, and 0.11 eV too low on average. Works between other compounds, and the distance, are unchecked. About a fifth of the library was added after this comparison: most of its magnets, ordered alloys and semimetals, every crystal of over 24 atoms, and those with Pr, Nd or a noble gas.", "properties": {"work of separation": {"bar": "missed, with an error in a change of 1.18 J/m², against a bar of 0.45 and 1.44 for predicting no change", "least_change_taken_as_resolved": "1.45 J/m²"}, "contact potential": {"bar": "missed, with an error in a change of 0.41 eV, against a bar of 0.30 and 0.82 for predicting no change", "least_change_taken_as_resolved": "0.45 eV"}}}, "known_limit": "Where our DFT code holds a lanthanide's 4f shell in the core, it uses pslibrary's PAW files with an added f projector. That projector was set by agreement with VASP, so a repeat in VASP isn't wholly independent.", "warnings": ["The 4f electrons of Tm are held in the core, as for a trivalent atom, by pslibrary's PAW files with an added f projector that was set by agreement with VASP.", "Nothing tests how far the two crystals would react in time, or whether this interface could be grown. Other faces, endings or oxygen contents can give very different values."], "caution": "Some of these results are doubtful; see the notes after them.", "substrate": {"formula": "Pd2Si", "space_group": "P-62m", "lattice_lengths_A": [6.466, 6.466, 3.492], "face": "(10-10)", "cells_in_the_ending": 1, "outer_planes_before_relaxing": "Pd₂Si, Pd at 1.5 Å, Si at 1.9 Å, Pd at 2.2 Å", "on_the_relaxed_bare_face": "each element's outermost atom lies at a depth of 0.0 Å for Pd and 0.1 Å for Si", "bare_work_function_eV": 4.69}, "film": {"formula": "TmAu", "space_group": "Pm-3m", "lattice_lengths_A": [3.51, 3.51, 3.51], "face": "(110)", "cells_in_the_ending": 1, "outer_planes_before_relaxing": "TmAu, TmAu at 2.5 Å", "on_the_relaxed_bare_face": "each element's outermost atom lies at a depth of 0.0 Å for Tm and 0.3 Å for Au", "note": "The lattice lengths are the unstrained crystal's, and the bare levels the strained film's.", "bare_work_function_eV": 3.64}, "fit": "4 cells of TmAu(110) on 3 of Pd₂Si(10-10), with [001] along [0001], in 67.7 Å² and 121 atoms; the film is strained by −0.5% and −2.3% in the plane and +1.5% along its normal", "values": {"work_of_separation_J_per_m2": 2.81, "shortest_distance_across_A": 2.56, "contact_potential_eV": -1.05}, "standard_errors": {"work_of_separation_J_per_m2": 0.01, "contact_potential_eV": 0.03, "shortest_distance_across_A": 0.02}, "definitions": {"work_of_separation_J_per_m2": "The energy to part the interface into two relaxed slabs, with the film still strained.", "shortest_distance_across_A": "The shortest distance between an atom of the substrate and one of the film.", "contact_potential_eV": "The film's work function less the substrate's, on the bare faces that join.", "standard_errors": "Rough allowances for tied endings, a field in a slab, charge in r²SCAN's bands or a semimetal's gap on the k-mesh. They aren't statistical, and leave out the method's own error."}, "search": ["the learned potential PET-MAD, with D3's dispersion, relaxed 30 placings of 3 pairs of endings, and has a work of separation of 2.91 J/m² for this one", "Pd₂Si ends, before relaxing and in one cell of its face, in Pd₂Si, Pd at 1.5 Å, Si at 1.9 Å, Pd at 2.2 Å", "TmAu ends, before relaxing and in one cell of its face, in TmAu, TmAu at 2.5 Å", "the potential has no spin, and was given Y in place of Tm"], "other_endings": null, "bonding": "shortest distance across 2.56 Å (Au–Si, the film's atom first); contacts within 1.17 times their covalent radii and 0.7 Å of both atoms' shortest: Au–Si 3.0 per nm² at 2.56–2.59 Å, Tm–Pd 11.8 per nm² at 2.59–3.36 Å, Au–Pd 10.3 per nm² at 2.85–3.17 Å, Tm–Si 8.9 per nm² at 2.87–3.20 Å", "structure": {"cell_A": [[3.492, 0.0, 0.0], [0.0, 19.397, 0.0], [0.0, 0.0, 43.2]], "symbols": "Pd Si Pd Pd Si Pd Pd Pd Si Pd Si Pd Pd Si Pd Pd Pd Si Pd Si Pd Pd Si Pd Pd Pd Si Pd Si Pd Pd Si Pd Pd Pd Si Pd Si Pd Pd Si Pd Pd Pd Si Pd Si Pd Pd Si Pd Pd Pd Si Pd Si Pd Pd Si Pd Pd Pd Si Pd Si Pd Pd Si Pd Pd Pd Si Pd Si Pd Pd Si Pd Pd Pd Si Tm Au Tm Au Tm Au Tm Au Tm Au Tm Au Tm Au Tm Au Tm Au Tm Au Tm Au Tm Au Tm Au Tm Au Tm Au Tm Au Tm Au Tm Au Tm Au Tm Au", "substrate_atoms": 81, "positions_from_the_learned_potential_A": [[1.74, 4.07, 7.54], [1.75, 19.38, 7.96], [3.49, 1.79, 8.21], [3.49, 5.28, 9.37], [1.75, 3.24, 9.68], [1.74, 0.9, 10.19], [3.49, 2.58, 11.64], [1.75, 4.75, 11.56], [3.49, 19.39, 11.62], [1.75, 0.86, 13.07], [1.75, 3.23, 13.45], [0.0, 5.19, 13.79], [0.0, 1.96, 14.98], [1.75, 6.47, 15.32], [1.75, 4.09, 15.7], [0.0, 5.78, 17.19], [1.75, 1.52, 17.19], [0.0, 3.23, 17.19], [1.75, 4.08, 18.67], [1.74, 0.04, 19.03], [0.0, 1.97, 19.39], [3.49, 5.2, 20.58], [1.74, 3.33, 20.96], [1.74, 0.94, 21.35], [3.49, 2.65, 22.65], [1.75, 4.94, 22.83], [3.49, 0.14, 22.87], [1.74, 10.54, 7.54], [1.75, 6.45, 7.96], [3.49, 8.26, 8.21], [3.49, 11.74, 9.37], [1.75, 9.71, 9.68], [1.74, 7.37, 10.19], [3.49, 9.05, 11.64], [1.75, 11.22, 11.56], [3.49, 6.46, 11.62], [1.75, 7.32, 13.07], [1.75, 9.7, 13.45], [0.0, 11.66, 13.79], [0.0, 8.43, 14.98], [1.75, 12.93, 15.32], [1.75, 10.55, 15.7], [0.0, 12.24, 17.19], [1.75, 7.99, 17.19], [0.0, 9.7, 17.19], [1.74, 10.54, 18.62], [1.75, 6.45, 19.03], [0.0, 8.41, 19.36], [0.0, 11.53, 20.57], [1.75, 9.72, 20.85], [1.75, 7.32, 21.27], [0.0, 9.07, 22.47], [1.75, 11.15, 22.91], [0.0, 6.6, 22.81], [1.74, 17.0, 7.54], [1.75, 12.91, 7.96], [3.49, 14.73, 8.21], [3.49, 18.21, 9.37], [1.75, 16.18, 9.68], [1.74, 13.83, 10.19], [3.49, 15.51, 11.64], [1.75, 17.68, 11.56], [3.49, 12.92, 11.62], [1.75, 13.79, 13.07], [1.75, 16.16, 13.45], [0.0, 18.12, 13.79], [0.0, 14.89, 14.98], [1.75, 19.4, 15.32], [1.75, 17.02, 15.7], [0.0, 18.71, 17.19], [1.75, 14.45, 17.19], [0.0, 16.16, 17.19], [1.74, 16.96, 18.68], [1.76, 12.9, 19.02], [0.0, 14.83, 19.41], [3.49, 18.35, 20.32], [1.75, 16.0, 20.89], [1.75, 13.66, 21.3], [3.49, 15.45, 22.69], [1.74, 17.8, 22.4], [3.49, 12.82, 22.7], [1.74, 13.17, 35.66], [3.48, 10.74, 35.29], [1.74, 10.74, 32.88], [3.49, 13.16, 33.15], [1.74, 13.17, 30.31], [3.49, 10.75, 30.31], [1.75, 10.72, 27.66], [0.01, 13.13, 27.45], [1.75, 13.46, 24.88], [0.0, 10.85, 25.23], [1.74, 8.32, 35.66], [3.48, 5.89, 35.29], [1.74, 5.89, 32.88], [3.49, 8.32, 33.15], [1.74, 8.32, 30.31], [3.49, 5.9, 30.31], [1.74, 5.95, 27.68], [0.0, 8.32, 27.2], [1.75, 8.36, 24.69], [0.0, 5.79, 25.25], [1.74, 3.47, 35.66], [3.48, 1.04, 35.29], [1.74, 1.04, 32.88], [3.49, 3.47, 33.15], [1.74, 3.47, 30.31], [3.49, 1.05, 30.31], [1.75, 1.05, 27.8], [0.01, 3.51, 27.49], [1.75, 3.26, 25.0], [3.49, 0.92, 25.37], [1.74, 18.02, 35.66], [3.48, 15.59, 35.29], [1.74, 15.59, 32.88], [3.49, 18.01, 33.15], [1.74, 18.02, 30.31], [3.49, 15.59, 30.31], [1.75, 15.55, 27.87], [0.0, 18.01, 27.64], [1.75, 17.93, 25.02], [0.0, 15.69, 25.58]], "relaxed_positions_A": [[1.74, 4.07, 7.54], [1.75, 19.38, 7.96], [3.49, 1.79, 8.21], [3.49, 5.28, 9.37], [1.75, 3.24, 9.68], [1.74, 0.9, 10.19], [3.49, 2.58, 11.64], [1.75, 4.75, 11.56], [3.49, 19.39, 11.62], [1.75, 0.86, 13.07], [1.75, 3.23, 13.45], [0.0, 5.19, 13.79], [0.0, 1.96, 14.98], [1.75, 6.47, 15.32], [1.75, 4.09, 15.7], [0.0, 5.78, 17.19], [1.75, 1.52, 17.19], [0.0, 3.23, 17.19], [1.75, 4.09, 18.69], [1.75, 0.04, 19.03], [0.0, 1.99, 19.42], [3.49, 5.15, 20.66], [1.75, 3.35, 21.0], [1.75, 0.96, 21.37], [3.49, 2.65, 22.69], [1.75, 4.97, 22.91], [3.49, 0.09, 22.8], [1.74, 10.54, 7.54], [1.75, 6.45, 7.96], [3.49, 8.26, 8.21], [3.49, 11.74, 9.37], [1.75, 9.71, 9.68], [1.74, 7.37, 10.19], [3.49, 9.05, 11.64], [1.75, 11.22, 11.56], [3.49, 6.46, 11.62], [1.75, 7.32, 13.07], [1.75, 9.7, 13.45], [0.0, 11.66, 13.79], [0.0, 8.43, 14.98], [1.75, 12.93, 15.32], [1.75, 10.55, 15.7], [0.0, 12.24, 17.19], [1.75, 7.99, 17.19], [0.0, 9.7, 17.19], [1.75, 10.54, 18.63], [1.75, 6.45, 19.04], [0.0, 8.41, 19.37], [0.0, 11.49, 20.62], [1.75, 9.71, 20.88], [1.75, 7.32, 21.26], [0.0, 9.07, 22.53], [1.75, 11.19, 22.95], [0.0, 6.65, 22.81], [1.74, 17.0, 7.54], [1.75, 12.91, 7.96], [3.49, 14.73, 8.21], [3.49, 18.21, 9.37], [1.75, 16.18, 9.68], [1.74, 13.83, 10.19], [3.49, 15.51, 11.64], [1.75, 17.68, 11.56], [3.49, 12.92, 11.62], [1.75, 13.79, 13.07], [1.75, 16.16, 13.45], [0.0, 18.12, 13.79], [0.0, 14.89, 14.98], [1.75, 19.4, 15.32], [1.75, 17.02, 15.7], [0.0, 18.71, 17.19], [1.75, 14.45, 17.19], [0.0, 16.16, 17.19], [1.75, 16.96, 18.7], [1.75, 12.88, 19.01], [0.0, 14.8, 19.39], [3.49, 18.41, 20.32], [1.75, 15.97, 20.89], [1.75, 13.61, 21.28], [3.49, 15.4, 22.59], [1.75, 17.75, 22.44], [3.49, 12.85, 22.74], [1.75, 13.17, 35.41], [3.49, 10.74, 35.04], [1.75, 10.74, 32.63], [3.49, 13.16, 32.9], [1.75, 13.17, 30.06], [3.49, 10.74, 30.06], [1.75, 10.72, 27.52], [0.0, 13.13, 27.47], [1.75, 13.39, 24.96], [0.0, 10.81, 25.19], [1.75, 8.32, 35.41], [3.49, 5.89, 35.04], [1.75, 5.89, 32.63], [3.49, 8.31, 32.9], [1.75, 8.32, 30.06], [3.49, 5.89, 30.06], [1.75, 5.95, 27.54], [0.0, 8.33, 27.25], [1.75, 8.36, 24.74], [0.0, 5.77, 25.21], [1.75, 3.47, 35.41], [3.49, 1.04, 35.04], [1.75, 1.04, 32.63], [3.49, 3.46, 32.9], [1.75, 3.47, 30.06], [3.49, 1.04, 30.06], [1.75, 1.05, 27.62], [0.0, 3.53, 27.49], [1.75, 3.3, 25.01], [3.49, 0.97, 25.24], [1.75, 18.02, 35.41], [3.49, 15.59, 35.04], [1.75, 15.59, 32.63], [3.49, 18.01, 32.9], [1.75, 18.02, 30.06], [3.49, 15.59, 30.06], [1.75, 15.58, 27.67], [0.0, 18.03, 27.58], [1.75, 17.99, 25.02], [0.0, 15.71, 25.43]], "largest_force_eV_per_A": 0.029}, "notes_on_the_results": {"warnings": ["The comparison with measurements ranked the pairs of endings by their works of separation less the learned potential's costs of cutting their faces, and wasn't repeated with this ranking.", "Another pair of endings ties with the first in this ranking, so its values could have come first."], "why_null": "Values of other_endings that aren't known to be sound are left out."}, "run_times": ["structure search with the learned potential PET-MAD and D3 (121 atoms): 150 s on 16 vCPUs (Intel Xeon).", "r²SCAN+rVV10 relaxation of a slab in our DFT code, 7 runs (40 to 121 atoms): 161 to 1,268 s each on 16 vCPUs (AMD EPYC, Intel Xeon).", "r²SCAN+rVV10 single point of a slab in our DFT code, 7 runs (40 to 121 atoms): 57 to 680 s each on 16 vCPUs (AMD EPYC, Intel Xeon).", "r²SCAN+rVV10 single points of two or three slabs that differ in their far faces, for the ranking, in our DFT code, 2 runs (27 to 36 atoms): 296 to 324 s each on 16 vCPUs (Intel Xeon)."]}